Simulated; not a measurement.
{"formula": "LiGaCl4", "space_group": "P2_1/c", "property": "lattice thermal conductivity", "of": {"temperature_K": 300}, "method": {"name": "the phonons' Boltzmann equation with three-phonon, four-phonon and isotope scattering, and wave-like tunnelling between branches, on forces from r²SCAN", "program": "The DFT code, phono3py 4.13 and FourPhonon 1.3, with our own scripts for the force constants", "known_error": "In our tests near 300 K, some in PBEsol, crystals that were too anharmonic for this method or had imaginary modes came out at 0.3 to 4 times the measured value."}, "notes": ["The crystal is taken as perfectly ordered, and any mixing of its elements on one kind of site, as in a solid solution, would usually lower the conductivity, and greatly if their masses differ widely.", "An element's sites are numbered in the order in which the structure lists them.", "Wavevectors q are in the reciprocal axes of the conventional cell.", "The remaining notes are on the crystal's structure and ground state.", "The gap of a halide in r²SCAN is typically 25 to 35% too narrow, by our tests."], "caution": "Some of these results are doubtful; see the notes after them.", "values": {"conductivity_W_per_m_K": null}, "structure": {"cell": {"a": 7.026, "b": 6.546, "c": 12.919, "beta": 92.95}, "sites": [["Li", "4e", 0.1488, 0.019, 0.3683], ["Ga", "4e", 0.2987, 0.1734, 0.6021], ["Cl", "4e", 0.0699, 0.1894, 0.1903], ["Cl", "4e", 0.1871, 0.6358, 0.0674], ["Cl", "4e", 0.3096, 0.1819, 0.9509], ["Cl", "4e", 0.432, 0.6767, 0.8086]], "relaxed_in": "r²SCAN", "starting_structure": "a calculated one from the Materials Project"}, "ground_state": {"method": "r²SCAN", "program": "dft", "energy_above_hull_meV_per_atom": 0, "magnetic_order": "none"}, "notes_on_the_results": {"notes": ["The conductivity isn't settled, since at 300 K the calculated widths of its phonons are on average 17.8% of their frequencies, counting none as over 100%, and we trust this perturbation theory only up to 8%. Without four-phonon scattering, whose calculated rates are unsure once they are so high, the mean width would be 9.8%. The fitted force constants give no imaginary phonon.", "The solution itself came to 0.42 W/(m K), as a mean over directions. That and the figures below may be far off, and count as no values. In our tests, crystals that were too anharmonic mostly came out at 0.4 to 0.9 times their measured conductivities, but CuI at 4 times. The force constants were fitted to the forces in 70 randomly displaced supercells, with Born charges found by perturbation theory with r²SCAN.", "By direction, the solution came to 0.53 W/(m K) along a, 0.31 along b and 0.43 along c.", "The heat capacity is 1.54 MJ/(m³ K). In displacements as large as classical thermal motion's, the cubic forces are 22% of the harmonic ones. The strongest bonds set that figure, which says little of a loosely held atom. Over all the modes, most of which carry little heat, the phonons' widths are on average 17.8% of their frequencies, and would be 9.8% without four-phonon scattering. Four-phonon collisions make 28% of the scattering of those that carry the heat.", "Half of the heat is carried by phonons below 26 cm⁻¹, and nine tenths below 77, in a spectrum that reaches 415 and whose widest gap runs from 293 to 336. Half is carried by free paths of over 4.3 nm, in modes that hold 0.80% of the heat capacity. Half is carried by phonons that are faster than 1.4 km/s, and half by those that live longer than 3.0 ps. These medians follow whichever modes still carry the heat, so more scattering can raise them.", "By frequency, in steps of 25 cm⁻¹ from zero, the shares of the heat are 46, 38, 6, 2, 1, 1, 1, 0, 0 and 0%, with 5% above 250. By branch, counted from the lowest at each wavevector, the first 6 carry 24, 23, 22, 5, 6 and 2%, and the other 66 together 18%.", "These are the 8 modes with the largest shares of the heat on this mesh of 245 wavevectors, each with its number of equivalent wavevectors, its frequency, speed and lifetime, and their joint share: branch 3 at q = (1/7, 0, 0), ×2, 24 cm⁻¹, 3.3 km/s, 7.0 ps, 4.8%; branch 2 at q = (0, 0, 1/5), ×2, 9 cm⁻¹, 1.8 km/s, 17 ps, 2.4%; branch 3 at q = (1/7, 1/7, 0), ×4, 27 cm⁻¹, 2.6 km/s, 3.2 ps, 2.4%; branch 3 at q = (0, 0, 1/5), ×2, 15 cm⁻¹, 2.8 km/s, 7.4 ps, 2.4%; branch 2 at q = (0, 1/7, 1/5), ×4, 14 cm⁻¹, 1.6 km/s, 8.1 ps, 2.2%; branch 3 at q = (1/7, 0, 1/5), ×2, 29 cm⁻¹, 3.1 km/s, 4.5 ps, 2.1%; branch 1 at q = (0, 1/7, 0), ×2, 11 cm⁻¹, 1.4 km/s, 14 ps, 1.9%; branch 1 at q = (0, 1/7, 1/5), ×4, 12 cm⁻¹, 1.4 km/s, 8.9 ps, 1.9%. The modes nearest Γ also stand for the longer waves that the mesh misses, so their shares, and those of the lowest frequencies, depend on the mesh. The four-phonon rates are sampled at random, so the lifetime and share of a mode that is scattered mostly that way can be far off.", "It would be 19% higher without four-phonon scattering, the same with one isotope of each element, and the same by relaxation times, which treat every collision as resisting the flow. Tunnelling between modes gives 58% of it, or 0.24 W/(m K), which is left out of the shares of the heat above. Our own correction for the longest sound waves, which phono3py's mesh samples poorly, gives 7% of the conductivity. In grains of 100 nm, whose walls scatter every phonon, it is 0.41 W/(m K), or 98% as much. That includes 0.24 W/(m K) of tunnelling, which was calculated again with the walls' scattering added to the modes' widths. Of the heat in those grains, tunnelling aside, half is carried below 27 cm⁻¹ and nine tenths below 85, and the lowest three branches carry 67%. With tunnelling, the conductivity within such a grain is 0.51 W/(m K) along a, 0.30 along b and 0.42 along c. Tunnelling isn't calculated again for the mean values without four-phonon scattering and with one isotope of each element, but is held at 0.24 W/(m K).", "By the fitted force constants, the lowest optical mode at Γ is 30 cm⁻¹, with 79% of its kinetic energy on Cl (37% on Cl1 and 20% on Cl4) and 20% on Ga; and the lowest mode of the waves that double the cell, at q = (0, 0, 1/2), is 19 cm⁻¹, moving the atoms mostly along b, with 66% of its kinetic energy on Cl (20% on Cl1 and 16% on Cl4) and 31% on Ga. Under 40 cm⁻¹ the fit can be off by tens of cm⁻¹, and can hide a weak instability. A mode can be low because its atoms are heavy, so these shares needn't show which atom is held most loosely.", "At 300 K its phonons are strongly damped. Heat then also shifts their frequencies, which is left out, and can change the value by a third or more.", "A separate calculation of its harmonic spectrum, by frozen waves, found no imaginary mode at its own wavevectors."]}, "run_times": {"this_property": ["Drawing of randomly displaced supercells: 2 s on 4 vCPUs (AMD EPYC).", "r²SCAN single point, 74 runs: from 5 s (72 atoms, 2 k-points) to 28 s (120 atoms, 6 k-points) on 16 vCPUs (AMD EPYC), summing to 15 min.", "r²SCAN DFPT permittivity and Born charges with their ground state (24 atoms, 18 k-points, further k-points of its own for the field's response): 21 s on 16 vCPUs (AMD EPYC).", "phono3py and FourPhonon, phonon Boltzmann transport with three-phonon scattering and randomly sampled four-phonon processes, after a fit of force constants to given forces (24 atoms, 245 three-phonon q-points): 7.8 min on 16 vCPUs (AMD EPYC).", "Together these used 6.2 vCPU-hours."]}}